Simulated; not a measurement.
{"formula": "LaPdGe3", "space_group": "I4mm", "property": "plasma frequency and Fermi velocity", "method": {"name": "r²SCAN", "program": "The DFT code and BoltzTraP2 26.3.1", "known_error": "In our tests on 28 metals, its plasma frequencies missed the measured ones by 13% in the median and were mostly too high, most of all in the magnets Fe and FeSn, at 1.7 and 2.6 times the measured."}, "notes": ["BoltzTraP2 interpolated the bands from 180 irreducible k-points. The sums over the Fermi surface are at 300 K, without spin–orbit coupling. The plasma frequency is Drude's, unscreened. All electrons are taken to have one mean free path λ, which isn't calculated. Correlations that make electrons heavier are left out."], "values": {"plasma_frequency_eV": 4.86, "rms_fermi_velocity_1e5_m_per_s": 8.93, "resistivity_times_mean_free_path_1e-16_ohm_m2": 19.2, "lowest_plasma_frequency_eV": 2.93, "highest_plasma_frequency_eV": 5.58, "resistivity_times_mean_free_path_along_best_axis_1e-16_ohm_m2": 15.0, "resistivity_times_mean_free_path_along_worst_axis_1e-16_ohm_m2": 44.2}, "structure": {"cell": {"a": 4.536, "c": 9.865}, "sites": [["La", "2a", 0, 0, 0], ["Pd", "2a", 0, 0, 0.3471], ["Ge", "2a", 0, 0, 0.5971], ["Ge", "4b", 0, 0.5, 0.2402]], "relaxed_in": "r²SCAN", "starting_structure": "a calculated one from the Alexandria database"}, "ground_state": {"method": "r²SCAN", "program": "dft", "energy_above_hull_meV_per_atom": 2, "magnetic_order": "none"}, "notes_on_the_results": {"notes": ["The plasma frequency is 5.58 eV in the ab plane and 2.93 along c, with a root mean square of 4.86. On their own k-mesh, these sums have 0.23 states per eV and atom at the Fermi level.", "The resistivity times λ is 15.0 × 10⁻¹⁶ Ω m² in the ab plane and 44.2 along c, with a harmonic mean of 19.2."]}, "run_times": {"this_property": ["r²SCAN single point with band energies, 3 runs (5 atoms, 432 k-points): from 14 s (bands at 84 k-points) to 24 s (bands at 320 k-points) on 4 vCPUs (AMD EPYC), summing to 58 s.", "BoltzTraP2, band interpolation and Boltzmann transport, 2 runs (5 atoms): 9 s (4 bands, 84 irreducible k-points) and 9 s (5 bands, 180 irreducible k-points) on 4 vCPUs (AMD EPYC).", "Together these used 5.1 vCPU-minutes."]}}